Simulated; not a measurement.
{"formula": "Ra2YbBiO6", "space_group": "Fm-3m", "property": "relaxed structure and formation energy", "method": {"name": "r²SCAN", "program": "dft", "known_error": "On oxides and halides in our tests, it missed measured formation enthalpies by 0.07 eV per atom and volumes by 1% on average."}, "notes": ["A learned potential took the relaxation's first steps, and DFT finished it. No distortion of lower symmetry was looked for, except any that an order of spins or orbitals brings, so the crystal may be unstable against one.", "The values with spin–orbit coupling rest on a further run, with no atom moved and the spins started along c. All the others leave it out. In our tests on four compounds of Pb, formation energies lay 0.12 eV per atom below measured enthalpies on average without the coupling, and 0.03 below with it.", "The hull is built from a list of measured and predicted phases of these elements, in the same method. Most of those were relaxed by a learned potential and then loosely by DFT, which in a few left the potential's cell as it was.", "Without spin–orbit coupling, which lowers free atoms of Tl, Pb, Bi and Po, the cohesive energy is too high.", "The formation energy is relative to bcc Ra, fcc Yb, rhombohedral Bi and O₂ molecules.", "Nearly all the compounds of Ra from which the hull is built are copies of like elements' compounds, so a missing competing phase is likelier than usual.", "r²SCAN binds trivalent Yb too weakly, by about 0.6 eV for each Yb atom beyond its usual error, and divalent YbCl₂ by 0.4, in our tests against measurement. It also puts Yb's filled 4f levels too high, which narrows the gap of a compound of divalent Yb or closes it.", "Radium has no stable isotope, so this crystal is radioactive.", "Its gap is called direct or indirect in the zone of the magnetic cell, which is twice as large as the crystal's primitive cell and folds its bands.", "Beside the open 4f shell of trivalent Ce, Eu or Yb, the gap in r²SCAN usually opens at the 4f levels, and was 4 to 8 times too narrow in our tests on five oxides.", "With spin–orbit coupling a gap in r²SCAN is usually too narrow, so it needn't be nearer the real one than the gap without.", "r²SCAN can choose the wrong magnetic order, or give one to a crystal that really has none."], "caution": "Some of these results are doubtful; see the notes after them.", "values": {"formation_energy_eV_per_atom": -2.513, "energy_above_hull_meV_per_atom": 0, "cohesive_energy_eV_per_atom": 4.94, "band_gap_eV": 0.75, "gap_is_direct": false, "least_direct_gap_eV": 0.87, "density_g_per_cm3": 9.61, "volume_Å3_per_atom": 16.08, "magnetic_order": "antiferromagnetic", "kind_of_order_is_decided_in_this_method": false, "net_moment_μB_per_formula_unit": 0.0, "formation_energy_with_spin_orbit_eV_per_atom": -2.477, "band_gap_with_spin_orbit_eV": 0.58, "dimensions_of_bonding": 3, "is_polar": false, "nearest_neighbours_Å": {"Bi–O": 2.11, "Yb–O": 2.2, "Ra–O": 3.05}, "neighbours": {"Ra": "12 O at 3.05 Å [RaO₁₂ cuboctahedron]", "Yb": "6 O at 2.20 Å [YbO₆ octahedron]", "Bi": "6 O at 2.11 Å [BiO₆ octahedron]", "O": "1 Bi at 2.11 Å, 1 Yb at 2.20 Å and 4 Ra at 3.05 Å"}, "shortest_distances_of_other_pairs_Å": {"Ra–Yb": 3.74, "Ra–Bi": 3.74}, "lowest_mixture_of_other_formulas": [{"formula": "RaBiO3", "space_group": "R-3", "share_of_atoms": 0.5, "formation_energy_eV_per_atom": -1.94, "structure_is_by_analogy": true}, {"formula": "Ra3Yb4O9", "space_group": "R-3", "share_of_atoms": 0.267, "formation_energy_eV_per_atom": -3.165, "structure_is_by_analogy": true}, {"formula": "RaO2", "space_group": "I4/mmm", "share_of_atoms": 0.15, "formation_energy_eV_per_atom": -1.966, "structure_is_by_analogy": true}, {"formula": "Yb2O3", "space_group": "Ia-3", "share_of_atoms": 0.083, "formation_energy_eV_per_atom": -3.469, "structure_is_from": "the Materials Project"}], "energy_above_that_mixture_meV_per_atom": -115}, "structure": {"cell": {"a": 8.632}, "sites": [["Ra", "8c", 0.25, 0.25, 0.25], ["Yb", "4a", 0, 0, 0], ["Bi", "4b", 0.5, 0.5, 0.5], ["O", "24e", 0.2554, 0, 0]], "relaxed_in": "r²SCAN", "before_relaxation": {"source": "a guess, made by putting other elements into another crystal's structure, with its cell estimated from like compounds, by learned potentials and a fit to DFT's volumes", "space_group": "C2/m", "cell": {"a": 10.582, "b": 6.117, "c": 6.143, "beta": 125.36}, "sites": [["Ra", "4i", 0.2498, 0, 0.7472], ["Yb", "2a", 0, 0, 0], ["Bi", "2d", 0, 0.5, 0.5], ["O", "4i", 0.2549, 0, 0.2019], ["O", "8j", 0.0282, 0.2541, 0.2834]]}}, "notes_on_the_results": {"notes": ["The crystal's relaxation began in space group C2/m with 10 atoms in the primitive cell, and ended within 0.03 Å of the higher symmetry of space group Fm-3m.", "Through its 12 O, Ra shares faces with 6 Ra, 4 Yb and 4 Bi, and corners with 12 Ra. Through its 6 O, Yb shares faces with 8 Ra, and corners with 6 Bi. Through its 6 O, Bi shares faces with 8 Ra, and corners with 6 Yb.", "No other structure of this formula was found to lie lower.", "The relaxed crystal is itself among the listed phases, one built by analogy with a form of Ba₂LuBiO₆.", "The magnetic order is undecided, since the lowest states are too close to rank with confidence.", "The gap depends on the order: in r²SCAN and on the same k-points, another state, with a net moment of 1.0 μB per formula unit, has a gap that is 0.13 eV narrower.", "Spin–orbit coupling changes the gap by at most a third, and on average narrows the direct gaps by under a third of the least one, so the bands are taken not to be inverted by it."]}, "run_times": {"relaxation_and_ground_state": ["The learned potential PET-MAD, first guess at the structure, which DFT may not use (10 atoms): 13 s on 4 vCPUs (AMD EPYC).", "r²SCAN single point, 4 runs (10 atoms): from 19 s (5×5×5 k-mesh, light settings) to 3.0 min (128 k-points, spin-polarised, light settings) on 4 vCPUs (Intel Xeon), summing to 6.0 min.", "r²SCAN single point, 4 runs (spin-polarised): from 44 s (20 atoms, 64 k-points, light settings) to 4.2 min (20 atoms, 108 k-points) on 16 vCPUs (Intel Xeon), summing to 7.7 min.", "r²SCAN relaxation, 5 runs (spin-polarised): from 2.6 min (10 atoms, 5×5×5 k-mesh, 11 steps) to 11 min (20 atoms, 75 k-points, 11 steps) on 16 vCPUs (Intel Xeon), summing to 29 min.", "r²SCAN relaxation, 2 runs (20 atoms, spin-polarised): 4.7 min (108 k-points, 2 steps) and 8.3 min (75 k-points, 9 steps) on 32 vCPUs (Intel Xeon).", "r²SCAN single point with band energies, 4 runs (20 atoms, spin-polarised): from 87 s (32 k-points, bands at 11 k-points) to 4.3 min (108 k-points, bands at 227 k-points) on 16 vCPUs (Intel Xeon), summing to 13 min.", "r²SCAN+SOC single point with band energies, 2 runs (20 atoms, 32 k-points): 30 min (bands at 11 k-points) and 48 min (with a search for the band edges over many further k-points) on 16 vCPUs (Intel Xeon).", "Together these used 41 vCPU-hours."]}}